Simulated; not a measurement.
{"formula": "TiFe4Al", "space_group": "F-43m", "property": "electric field gradients and quadrupole couplings", "method": {"name": "r²SCAN", "program": "dft", "known_error": "In our tests on 74 crystals, none a known magnet or with a U, 83 quadrupole couplings lay typically 10% from the measured ones, but small ones can be far off, and in four salts with nearly degenerate d orbitals Fe's Mössbauer splittings were mostly 1.6 to 3 times too large."}, "notes": ["The gradients are for atoms at rest. Vzz is the tensor's principal value of largest size.", "The gradients are those of the magnetic state, whose order, uneven filling of the orbitals or slight distortion can give a site a gradient or an asymmetry that the structure's symmetry forbids. Where it makes a site's atoms differ, the largest is given.", "The remaining notes are on the crystal's structure and ground state.", "r²SCAN puts the magnetic metals Cr, Fe and Co too low in energy beside many of their compounds, so one that has been made can seem unstable, most of all where that element is among its competing phases.", "r²SCAN can give a metal moments that are too large, or that the real one lacks, and can choose the wrong order."], "structure": {"cell": {"a": 6.74}, "sites": [["Ti", "4a", 0, 0, 0], ["Fe", "16e", 0.6242, 0.6242, 0.6242], ["Al", "4c", 0.25, 0.25, 0.25]], "relaxed_in": "r²SCAN", "starting_structure": "a calculated one from the Alexandria database"}, "values": {"sites": {"Ti": {"Vzz_1e21_V_per_m2": 0.0}, "Fe": {"Vzz_1e21_V_per_m2": -7.8, "asymmetry": 0.0, "Vzz_axis": "along ⟨111⟩"}, "Al": {"Vzz_1e21_V_per_m2": 0.0}}}, "ground_state": {"method": "r²SCAN", "program": "dft", "energy_above_hull_meV_per_atom": 27, "magnetic_order": "ferrimagnetic"}, "notes_on_the_results": {"notes": ["Among the atoms of Fe, Vzz lies along 4 different directions.", "By Löwdin's projections, Fe's d orbitals hold 6.83 electrons, and dxy + dx²−y² − (dxz + dyz)/2 − dz² is −0.14, with z along the axis of Vzz. These counts move charge from anions to cations, so they compare only between sites with like neighbours, and to about 0.03 electron. A positive imbalance makes Vzz more positive, but uneven p orbitals, which aren't counted, often outweigh it."]}, "run_times": {"this_property": ["r²SCAN single point with electric field gradients, 2 runs (6 atoms, spin-polarised): 63 s (14×14×14 k-mesh) and 1.7 min (17×17×17 k-mesh) on 4 vCPUs (AMD EPYC).", "r²SCAN single point (6 atoms, 11×11×11 k-mesh, spin-polarised): 26 s on 4 vCPUs (AMD EPYC).", "Together these used 13 vCPU-minutes."]}}